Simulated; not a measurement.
{"formula": "AgTa2O6", "space_group": "P4/mmm", "property": "orbital make-up of the electronic states", "method": {"name": "r²SCAN, with Löwdin's projections of the states", "program": "our DFT code", "known_error": "In our tests on 61 crystals, our DFT code and VASP agreed within 0.05 eV on a centre and 1 point on a share nine times in ten, but another choice of orbitals often changes a share by 10 to 60% of itself, and typically moves a centre by 0.1 eV, or by 0.3 for an early metal's d and 0.7 for a metal's p."}, "notes": ["Our DFT code projects the states on free atoms' orbitals, made orthogonal by Löwdin's method, and our own script averages over energy, so counts and shares are approximate.", "A shell's centre is the mean energy of the middle 80% of its filled states, over all its element's atoms, and its marks are the means around their 10% and 90% points. Its count includes its share of the bonds, so a formally empty shell has one too.", "What a shell has below the lowest energy that is counted, as in the 2s bands of N, O and F, is left out, so its count can be short.", "Energies are from the Fermi level, and states are counted down to −12 eV. A shell may have gaps between its marks, so its centre is a mean and needn't be a level. Weight in a distant band can pull a mark far out, and the centre too.", "Densities of states are of both spins, and are converged to about 5%, except beside narrow peaks and in dips. Those at the Fermi level are averaged over about 0.1 eV, so beside a steep edge they take in its tail.", "The rest of the states lies in shells that aren't named, such as most elements' outer s, or in no orbital, as between the atoms. Most metals' empty p shells aren't projected on, so their neighbours' counts and shares take in part of that weight.", "These states are calculated without spin–orbit coupling, which would split Ta 5d.", "The remaining notes are on the crystal's structure and ground state.", "Without a U, r²SCAN can turn an insulating oxide or halide with moments into a metal.", "r²SCAN can give a metal moments that are too large, or that the real one lacks, and can choose the wrong order."], "structure": {"cell": {"a": 3.906, "c": 7.978}, "sites": [["Ag", "1a", 0, 0, 0], ["Ta", "2h", 0.5, 0.5, 0.2605], ["O", "1c", 0.5, 0.5, 0], ["O", "1d", 0.5, 0.5, 0.5], ["O", "4i", 0, 0.5, 0.2366]], "relaxed_in": "r²SCAN", "starting_structure": "a calculated one from the Open Quantum Materials Database"}, "values": {"filled_shells": {"Ag 4d": {"electrons_per_atom": 9.8, "centre_eV": -1.65, "lower_mark_eV": -3.2, "upper_mark_eV": -0.5}, "Ta 5d": {"electrons_per_atom": 2.3, "centre_eV": -4.09, "lower_mark_eV": -5.7, "upper_mark_eV": -1.9}, "O 2p": {"electrons_per_atom": 4.9, "centre_eV": -2.66, "lower_mark_eV": -5.1, "upper_mark_eV": -0.5}}, "states_at_the_fermi_level_per_eV_per_atom": 0.51, "mean_states_per_eV_per_atom_in_ranges_from_the_fermi_level": {"−1.5 to 0 eV": 0.9, "−0.3 to 0 eV": 0.57, "0 to 0.3 eV": 0.37, "0 to 1.5 eV": 0.075}, "shares_at_the_fermi_level_percent": {"O 2p": 79, "Ag 4d": 19, "Ta 5d": 1, "the rest": 1}, "states_at_the_fermi_level_per_eV_per_atom_of_its_element": {"Ag 4d": 0.86, "Ta 5d": 0.028, "O 2p": 0.6}}, "ground_state": {"method": "r²SCAN", "program": "our DFT code", "energy_above_hull_meV_per_atom": 124, "magnetic_order": "ferromagnetic"}, "notes_on_the_results": {"notes": ["Within 1.5 eV of the Fermi level the density of states, per eV and atom and averaged over about 0.1 eV, is highest (1.29) at −0.70 eV. It stays above half of that from −1.13 to −0.23 eV. Within 1.5 eV of the Fermi level it is lowest (0.000) at the upper end of that range."]}, "run_times": {"this_property": ["Our DFT code, r²SCAN single point with density of states (9 atoms, 405 k-points, 2,601-point k-mesh for the density of states, spin-polarised): 17 s on 16 vCPUs (AMD EPYC)."]}}